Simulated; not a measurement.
{"formula": "RuRh4Pt5", "space_group": "P4/mmm", "property": "optical response and colour of a metal", "method": {"name": "r²SCAN", "program": "dft", "known_error": "In our tests on 21 metals, its reflectance near 633 nm missed the measured one by 4 percentage points in the median, but by 19 to 28 in copper, TiN and AuAl₂, and in an earlier test by 38 in VN."}, "notes": ["The spectrum is that of independent particles, without local fields or spin–orbit coupling. The free electrons' damping isn't calculated, but taken as 0.1 eV. The transitions between bands are smeared by 0.1 eV, and their lifetimes, which would smooth peaks and dips, are left out.", "A reflectance is a flat surface's at normal incidence, and the colour is that of its mirror reflection in daylight. They and ε are means over polarisations. The film is free-standing and has that mean ε, and the sunlight is AM1.5G. The sphere is far smaller than the wavelength, and a value for a range is a mean over photon energy.", "These are the figures of the magnetic order that is given, and can change much with that order. The plasma energy and colour can be far off if the moments are false.", "The lowest plasmon is taken as the first energy at which ε₁ rises through zero with an ε₂ under 2, or under 5 if that zero is sharp."], "caution": "The crystal's structure or ground state is in some doubt; see the notes after the results.", "structure": {"cell": {"a": 2.733, "c": 19.388}, "sites": [["Ru", "1a", 0, 0, 0], ["Rh", "2g", 0, 0, 0.2001], ["Rh", "2g", 0, 0, 0.3997], ["Pt", "1d", 0.5, 0.5, 0.5], ["Pt", "2h", 0.5, 0.5, 0.0981], ["Pt", "2h", 0.5, 0.5, 0.2998]], "relaxed_in": "r²SCAN", "starting_structure": "a calculated one from the Alexandria database"}, "values": {"unscreened_plasma_energy_of_free_electrons_eV": 7.35, "least_unscreened_plasma_energy_over_polarisations_eV": 6.8, "polarisation_of_plasmon_and_onset": "across c", "lowest_plasmon_eV": null, "interband_onset_eV": null, "reflectance_percent": {"450 nm": 75, "550 nm": 77, "633 nm": 79, "650 nm": 80}, "permittivity_at_633_nm": {"ε1": -28, "ε2": 27}, "interband_ε2": {"0.5 eV": 161, "0.75 eV": 82, "1 eV": 58, "1.25 eV": 47, "1.5 eV": 38, "2 eV": 26, "3 eV": 14, "5 eV": 4.2}, "plasmonic_quality_−ε1/ε2_at_633_nm": 1.1, "colour_CIELAB": {"L*": 90, "a*": 1, "b*": 2, "C*": 2}, "sunlight_absorbed_by_an_opaque_piece_percent": 18, "daylight_through_a_10_nm_film_percent": 13, "width_of_hyperbolic_range_eV": 0.0, "absorption_of_a_small_sphere_in_water_um2_per_um3": {"400 to 700 nm": 7.8, "700 to 1350 nm": 1.6}, "mean_interband_ε2_from_800_to_2500_nm": 68}, "ground_state": {"method": "r²SCAN", "program": "dft", "energy_above_hull_meV_per_atom": 26, "magnetic_order": "ferromagnetic", "kind_of_order_is_decided_in_this_method": false}, "notes_on_the_results": {"notes": ["The free electrons' plasma energy is 7.35 eV (7.6 across c and 6.8 along c). The plasmon is given for light polarised across c, where the crystal conducts best. That polarisation's ε₁ first rises through zero at 8.47 eV, but with an ε₂ of 2.6 that is too damped to count as a plasmon. With such a loss a zero counts only if its width is under a fifth of its energy, and this one's width is 5.84 eV. That polarisation has no plasmon up to 24 eV.", "For light polarised across c, the ε₂ of the transitions between bands is already over 1 at 0.3 eV, the lowest energy that is looked at, so no onset is given.", "The absorption of a small sphere of it in water has no strong, clear peak between 0.5 and 5 eV, but rises to 108 μm² per μm³ by 5 eV. The sphere's plasmon needs ε₁ near −3.5 and a small ε₂.", "The remaining notes are on the crystal's structure and ground state.", "The magnetic order is undecided, since the lowest states are too close to rank with confidence. DFT often gives a metal weak moments that the real one lacks, so this one's may not be real.", "The ground state leaves out spin–orbit coupling, which is strong on Rh, and can change or remove the moments, and with them the order and any gap."]}, "run_times": {"this_property": ["r²SCAN single point with independent-particle optics (10 atoms, 676 k-points, 338-point k-mesh for the optics, 188 bands, k·p interpolation between the k-points, spin-polarised): 2.4 min on 16 vCPUs (AMD EPYC)."]}}